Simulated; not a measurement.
{"guest": "Ta", "face": "NiSi₂(111)", "about": "Ta in place of Ni, from the face inwards. That bears on whether it gathers at the face of a growing film of NiSi2, or is buried in it. The face was cut from the crystal with a = 5.44 Å, with Si outermost.", "method": "Plane-wave PAW DFT in VASP 6.6.1, with its usual datasets at 450 eV. rev-vdW-DF2 made the structures, from the proposals of the learned potential PET-MAD. RPBE, BEEF-vdW and r²SCAN+rVV10 are single points on those, with all lengths scaled to each one's own lattice. The face is an ideal one, in a small cell with no other defect, and energies are electronic unless they say otherwise. The slab is Ni16Si32, 10.9 Å thick with its lowest 16 atoms held, in a cell of 0.51 nm² by 24.5 Å. Its k-mesh is 3×3 for structures and 5×5 for energies, which are extrapolated from a Gaussian smearing of 0.2 eV, and have a dipole correction. The slab's runs have no spin, and each state was tested for a magnet from one start in rev-vdW-DF2. Against rev-vdW-DF2's, lengths are +0.8% in RPBE, +0.3% in BEEF-vdW, -1.0% in r²SCAN+rVV10. The guest is counted from solid Ta, and the atom that it replaces from ferromagnetic solid Ni, which needn't be in equilibrium with this compound.", "search": "One Ni atom was replaced in each of 2 of its planes. At each site, PET-MAD relaxed 32 starts up to 1.5 Å off the site, and DFT the lowest one or two that stayed within 2.4 Å of it and left the other atoms on theirs. Any structure in which whole planes of the film had slid was set aside, even if lower, since these values are for the unfaulted film. The guest may be lower between the atoms, on top of the face, or where a neighbour has filled the site, none of which is sought here, and nor is any barrier.", "known_errors": ["Our check against measurements, mostly quoted ones, had only lone atoms in pure metals, with no halogen and only two on a lattice site. It added the interstitials' zero-point energies. For the deepest H's energy against the enthalpy of solution in the bulk, in 14 cases (H), rev-vdW-DF2 was off by a mean 0.11 eV (24% of their mean size), and by 21% in the changes between them, which met our mark. The first figure is 42% in RPBE, 52% in BEEF-vdW and 23% in r²SCAN+rVV10. For the face's state against the deepest, beside the enthalpy of segregation, in 15 cases (C, S, Si and H), rev-vdW-DF2 was off by a mean 0.29 eV (23% of their mean size), and by 56% in the changes between them, which missed our mark. The first figure is 25% in RPBE, 25% in BEEF-vdW and 30% in r²SCAN+rVV10. Those on a lattice site were off by 0.70 eV (50%) and 0.75 eV (79%), against measurements that we had marked beforehand as weak.", "In random samples, the differences between a case's states and tops moved by a mean 0.01 eV (1% of their mean size) and at most 0.10 eV, in 174 cases, with two more k-points each way in rev-vdW-DF2. Lone atoms' formation energies then moved by a mean 0.01 eV (1% of their mean size) and at most 0.14 eV, in 171 cases. The Bader charges' grid wasn't tested.", "Our DFT code, a second code with its own datasets, differed on the energies between states and tops by a mean 0.02 eV (1% of their mean size) and at most 0.14 eV, in 122 cases, and in r²SCAN+rVV10 by a mean 0.02 eV (1% of their mean size) and at most 0.15 eV, in 122 cases. It didn't repeat the formation energies.", "On lattice sites, a larger slab moved those differences in rev-vdW-DF2 by a mean 0.11 eV (13% of their mean size) and at most 0.53 eV, in 18 cases, and the formation energies by a mean 0.09 eV (5% of their mean size) and at most 0.59 eV, in 20 cases.", "Between the atoms, a larger slab moved those differences in rev-vdW-DF2 by a mean 0.08 eV (4% of their mean size) and at most 0.37 eV, in 9 cases, and the formation energies by a mean 0.05 eV (4% of their mean size) and at most 0.20 eV, in 9 cases.", "With three times the starts, on the same potential, 1 of 119 states and 1 of 15 tops were new or over 0.05 eV lower."], "sites": [{"site_under_the_outermost_atoms_Å": 0.7, "the_guest_lies": "in the site", "formation_energy_eV": {"rev-vdW-DF2": 1.78, "RPBE": 1.72, "BEEF-vdW": 1.69, "r²SCAN+rVV10": 1.94, "range": "0.25 eV, 14% of their mean size", "signs": "agree"}, "energy_over_that_at_3.8_Å_eV": {"rev-vdW-DF2": -0.87, "RPBE": -0.79, "BEEF-vdW": -0.78, "r²SCAN+rVV10": -1.2, "range": "0.42 eV, 46% of their mean size", "signs": "agree"}, "in_rev-vdW-DF2": {"move_off_the_site_Å": 0.37, "height_over_the_clean_face's_outermost_atoms_Å": -0.35, "nearest_neighbours_Å": {"Si": [2.55, 2.55, 2.55, 2.58, 2.58, 2.58, 2.59]}, "bader_charge_e": 0.77, "largest_move_of_a_film_atom_Å": 0.49, "it_and_its_neighbours_Å": "Ta 0.00 0.00 -0.35; Si 1.96 -1.53 0.24; Si -2.30 -0.93 0.24; Si 0.35 2.46 0.24; Si 0.28 -2.31 -1.47; Si -2.14 0.91 -1.47; Si 1.86 1.40 -1.47; Si 0.00 0.00 -2.94"}}, {"site_under_the_outermost_atoms_Å": 3.8, "the_guest_lies": "in the site", "formation_energy_eV": {"rev-vdW-DF2": 2.65, "RPBE": 2.51, "BEEF-vdW": 2.46, "r²SCAN+rVV10": 3.14, "range": "0.68 eV, 25% of their mean size", "signs": "agree"}, "in_rev-vdW-DF2": {"move_off_the_site_Å": 0.25, "height_over_the_clean_face's_outermost_atoms_Å": -3.56, "nearest_neighbours_Å": {"Si": [2.51, 2.53, 2.54, 2.54, 2.55, 2.55, 2.57, 2.59]}, "bader_charge_e": 0.65, "largest_move_of_a_film_atom_Å": 0.62, "it_and_its_neighbours_Å": "Ta 0.00 0.00 -3.56; Si 2.23 -1.02 -3.04; Si -1.99 -1.34 -2.74; Si -0.28 -2.31 -4.58; Si -1.87 1.32 -4.67; Si -0.35 2.37 -2.69; Si 2.09 0.99 -4.64; Si -0.45 0.24 -1.04; Si -0.04 0.01 -6.15"}}], "doubts": ["Some of these results are doubtful; see the notes after them."], "notes_on_the_results": {"doubts": ["The state at 3.8 Å has a whole plane of the film shifted sideways by 0.4 Å, so its energy may depend on the slab's size."]}, "run_times": ["rev-vdW-DF2 single points on a crystal at several volumes in VASP, 3 runs (1 to 3 atoms): 356 to 471 s each on 16 vCPUs (AMD EPYC).", "RPBE single points on a crystal at several volumes in VASP, 3 runs (1 to 3 atoms): 25 to 51 s each on 16 vCPUs (AMD EPYC).", "BEEF-vdW single points on a crystal at several volumes in VASP, 3 runs (1 to 3 atoms): 380 to 430 s each on 16 vCPUs (AMD EPYC).", "r²SCAN+rVV10 single points on a crystal at several volumes in VASP, 3 runs (1 to 3 atoms): 97 to 172 s each on 16 vCPUs (AMD EPYC).", "a search with the learned potential PET-MAD, 3 runs (48 atoms): 31 to 95 s each on 16 vCPUs (AMD EPYC).", "rev-vdW-DF2 relaxation of a slab in VASP, with the learned potential PET-MAD choosing the steps, 6 runs (48 atoms): 324 to 877 s each on 16 vCPUs (AMD EPYC, Intel Xeon).", "rev-vdW-DF2 single point on a slab in VASP, with Bader's charges by critic2, 3 runs (48 atoms): 316 to 326 s each on 16 vCPUs (AMD EPYC).", "RPBE, BEEF-vdW and r²SCAN+rVV10 single points on a slab in VASP, 3 runs (48 atoms): 1,618 to 1,805 s each on 16 vCPUs (AMD EPYC, Intel Xeon).", "rev-vdW-DF2 test for spin in VASP, 3 runs (48 atoms): 535 to 726 s each on 16 vCPUs (AMD EPYC, Intel Xeon)."]}